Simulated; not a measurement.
{"formula": "SrCu4As2", "space_group": "R-3m", "property": "surface energy and work function", "of": {"face": "(0 0 0 1)", "termination": "Cu, with Cu at 0.87 Å and As at 1.39 Å beneath it as cut"}, "method": {"name": "r²SCAN on a slab", "program": "dft", "known_error": "In our r²SCAN tests, work functions were 0.2 eV too low on average and up to 0.7 (37 faces of 16 crystals), and five elements' mean surface energies within 21% of measurement; compounds' are untested."}, "notes": ["Those differ slightly, which adds to the error of any difference between the runs, and can by itself fail a check.", "The surface stress is rough: in our test on one face of a metal, it went from 0.8 to 1.9 N/m with the mesh and the thickness.", "The cut breaks 26.7 Cu–Cu (2.62 to 2.78 Å) and 13.3 Cu–As (2.43 Å) bonds per nm², for the two new faces together.", "The slab is bare and stoichiometric. A learned potential (PET-OMat) chose its cut and starting positions, from which r²SCAN relaxed it. A reconstruction may have been missed, and no other thickness was tried."], "structure": {"cell": {"a": 4.159, "c": 23.598}, "sites": [["Sr", "3a", 0, 0, 0], ["Cu", "6c", 0, 0, 0.1447], ["Cu", "6c", 0, 0, 0.4412], ["As", "6c", 0, 0, 0.2476]], "relaxed_in": "r²SCAN", "starting_structure": "a measured one from the Crystallography Open Database", "slab": {"atoms": 14, "thickness_A": 15.7, "surface_cell": {"a": 4.16, "b": 4.16, "gamma": 120.0}}}, "values": {"surface_energy_J_per_m2": 0.89, "work_function_eV": 3.88, "tensile_surface_stress_averaged_over_directions_N_per_m": -0.6, "outer_atoms_move_out_from_slab_middle_A": {"Cu": -0.43}}, "ground_state": {"method": "r²SCAN", "program": "dft", "energy_above_hull_meV_per_atom": 28, "magnetic_order": "none"}, "notes_on_the_results": {"notes": ["Another cut of this face gives 1.07 J/m²."]}, "run_times": {"this_property": ["The learned potential PET-OMat, first guess at the structure, which DFT may not use (7 atoms): 15 s on 4 vCPUs (AMD EPYC).", "The learned potential PET-OMat, screening and relaxations of candidate slabs, 3 runs (at most 112 atoms): from 33 s (1 face) to 5.6 min (13 faces) on 16 vCPUs (AMD EPYC), summing to 7.4 min.", "r²SCAN relaxation in a fixed cell, 4 runs (cell with vacuum): from 12 s (14 atoms, 81 k-points, 4 steps) to 55 s (28 atoms, 36 k-points, 5 steps) on 16 vCPUs (AMD EPYC), summing to 2.6 min.", "r²SCAN single point, 3 runs: from 43 s (28 atoms, 78 k-points, cell with vacuum) to 1.8 min (14 atoms, 936 k-points) on 16 vCPUs (AMD EPYC), summing to 3.6 min.", "r²SCAN single point, 4 runs: from 28 s (14 atoms, 169 k-points, cell with vacuum) to 2.1 min (7 atoms, 1,729 k-points) on 4 vCPUs (AMD EPYC), summing to 5.8 min.", "r²SCAN single point (28 atoms, 104 k-points, cell with vacuum): 1.9 min on 16 vCPUs (AMD EPYC).", "Together these used 4.5 vCPU-hours.", "These runs were for 4 cuts of its faces together."]}}